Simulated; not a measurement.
{"formula": "CsTlAsH", "space_group": "P3m1", "property": "effective masses", "method": {"name": "r²SCAN+rVV10 without spin–orbit coupling or phonons, as the bare bands' conductivity masses, averaged over each edge's carriers at 300 K", "program": "The DFT code and BoltzTraP2 26.3.1", "known_error": "In our tests against HSE06 with spin–orbit coupling, r²SCAN's mean masses were 8% off for the electrons of 12 semiconductors and 13% off for the holes of nine, which were mostly too light."}, "notes": ["A carrier's mass is the harmonic mean over directions.", "The distance to the next band is the least at one k-point, among the states within 0.1 eV of the edge.", "Spin–orbit coupling on its heavy atoms can change the masses markedly.", "The remaining notes are on the crystal's structure and ground state.", "Without spin–orbit coupling, a narrow gap in r²SCAN+rVV10 of a compound of Sb, Te, Hg or Tl can be too wide as well as too narrow."], "structure": {"cell": {"a": 4.824, "c": 6.148}, "sites": [["Cs", "1a", 0, 0, 0], ["Tl", "1b", "1/3", "2/3", 0.4344], ["As", "1c", "2/3", "1/3", 0.6178], ["H", "1c", "2/3", "1/3", 0.8695]], "relaxed_in": "r²SCAN+rVV10", "starting_structure": "a calculated one from the Alexandria database"}, "values": {"electron_mass_mₑ": 0.3, "electron_masses_by_direction_mₑ": {"in the ab plane": 0.23, "along c": 0.71}, "electron_density_of_states_mass_mₑ": 0.32, "effective_density_of_conduction_states_at_300_K_per_cm3": 4.4e+18, "conduction_bottom_at": "A", "distance_to_the_next_conduction_band_eV": 1.98, "hole_mass_mₑ": 0.89, "hole_masses_by_direction_mₑ": {"in the ab plane": 0.75, "along c": 1.5}, "hole_density_of_states_mass_mₑ": 1.4, "effective_density_of_valence_states_at_300_K_per_cm3": 4e+19, "valence_top_at": "H", "distance_to_the_next_valence_band_eV": 1.48}, "ground_state": {"method": "r²SCAN+rVV10", "program": "dft", "energy_above_hull_meV_per_atom": 70, "magnetic_order": "none"}, "run_times": {"this_property": ["r²SCAN+rVV10 single point with band energies, 4 runs (4 atoms, 100 k-points): from 4 s (bands at 40 k-points) to 30 s (bands at 253 k-points) on 4 vCPUs (Intel Xeon), summing to 58 s.", "r²SCAN+rVV10 single point with band energies, 2 runs (4 atoms, 100 k-points, bands at 320 k-points): 9 to 14 s each on 16 vCPUs (Intel Xeon).", "BoltzTraP2, band interpolation and Boltzmann transport (4 atoms, 3 bands, 473 irreducible k-points): 48 s on 4 vCPUs (AMD EPYC).", "Together these used 13 vCPU-minutes."]}}